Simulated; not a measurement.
{"formula": "La5Si3O13", "space_group": "P6_3/m", "property": "effective masses", "method": {"name": "r²SCAN without spin–orbit coupling or phonons, as the bare bands' conductivity masses, averaged over each edge's carriers at 300 K", "program": "The DFT code and BoltzTraP2 26.3.1", "known_error": "We have no test on magnets or on bands as narrow as its holes', whose masses depend strongly on the functional, and whose real carriers often hop as small polarons."}, "notes": ["A carrier's mass is the harmonic mean over directions.", "The distance to the next band is the least at one k-point, among the states within 0.1 eV of the edge.", "The moments are held in their order, which a real crystal may have lost at 300 K. Another order, even of nearly the same energy, can halve or double a heavy mass.", "Values are capped at 50 mₑ. A heavier mass is only rough, and the interpolation's noise can make it far too light.", "The remaining notes are on the crystal's structure and ground state.", "r²SCAN can choose the wrong magnetic order, or give one to a crystal that really has none."], "caution": "Some of these results are doubtful; see the notes after them.", "values": {"electron_mass_mₑ": 2.8, "electron_masses_by_direction_mₑ": {"in the ab plane": 4.0, "along c": 1.8}, "electron_density_of_states_mass_mₑ": 2.0, "effective_density_of_conduction_states_at_300_K_per_cm3": 7.1e+19, "conduction_bottom_at": "Γ", "distance_to_the_next_conduction_band_of_its_spin_eV": 0.02, "hole_mass_mₑ": 6.3, "hole_masses_by_direction_mₑ": {"in the ab plane": "over 50", "along c": 2.2}, "hole_density_of_states_mass_mₑ": 6.6, "effective_density_of_valence_states_at_300_K_per_cm3": 4.3e+20, "valence_top_at": "A", "distance_to_the_next_valence_band_of_its_spin_eV": "over 3"}, "structure": {"cell": {"a": 9.787, "c": 7.215}, "sites": [["La", "4f", "1/3", "2/3", 0.0085], ["La", "6h", 0.0118, 0.2435, 0.25], ["Si", "6h", 0.4, 0.3676, 0.25], ["O", "2a", 0, 0, 0.25], ["O", "6h", 0.1585, 0.6822, 0.25], ["O", "6h", 0.5298, 0.122, 0.25], ["O", "12i", 0.093, 0.344, 0.5693]], "relaxed_in": "r²SCAN", "starting_structure": "a calculated one from the Materials Project"}, "ground_state": {"method": "r²SCAN", "program": "dft", "energy_above_hull_meV_per_atom": 49, "magnetic_order": "antiferromagnetic"}, "notes_on_the_results": {"notes": ["Holes, whose edge lies at A: 85 mₑ in the ab plane and 2.22 along c, with a harmonic mean of 6.32. Their density-of-states mass, with all bands and valleys, is 6.61 mₑ. At the edge's own wavevector, the next band of its spin lies 5.47 eV lower. Among the states within 0.1 eV of the edge, that vertical distance falls to about 5.11 eV.", "The gap of these bands, 0.15 eV, is well under HSE06's, 0.47, so their edges may be other states than the real ones, or have other shapes.", "The remaining notes are on the crystal's structure and ground state.", "In r²SCAN, a gap as narrow as this crystal's is often half the real one, or less."]}, "run_times": {"this_property": ["r²SCAN single point with band energies, 5 runs (42 atoms, 80 k-points, spin-polarised): from 58 s (bands at 12 k-points) to 7.0 min (bands at 320 k-points) on 16 vCPUs (AMD EPYC), summing to 21 min.", "BoltzTraP2, band interpolation and Boltzmann transport (42 atoms, 38 bands, 97 irreducible k-points): 8 s on 4 vCPUs (Intel Xeon).", "Together these used 5.6 vCPU-hours."]}}